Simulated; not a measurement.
{"formula": "C14H15FO3S", "space_group": "P-1", "property": "Bader charges", "method": {"name": "r²SCAN+rVV10, with Bader's analysis of the density", "program": "our DFT code", "known_error": "In our tests on over 100 crystals, our DFT code's and VASP's mean charges of an element differed by 0.01 e in the median, and by about 0.3 e at most, in perchlorates, where our DFT code's match a calculation with all the electrons."}, "notes": ["Sites are numbered by element in the order of the structure's list, and are given only where an element's atoms differ by 0.05 e or more.", "A Bader charge is not an oxidation state: in a salt it's usually smaller, and in an alloy it also counts how the atoms share the space.", "Our own script averages the atoms' charges, and gives any maximum of the density on a bond between two like atoms of a non-metal or metalloid to those atoms.", "The remaining notes are on the crystal's structure and ground state.", "In a crystal of molecules, the gap in r²SCAN+rVV10 was typically 35 to 45% narrower than by G₀W₀ in our tests."], "values": {"mean_charges_e": {"C": 0.21, "H": 0.09, "O": -1.21, "S": 0.06, "F": -0.7}, "charges_of_unlike_sites_e": {"C1": -0.1, "C2": 0.01, "C3": 0.0, "C4": 0.44, "C5": 0.42, "C6": -0.03, "C7": 0.03, "C8": 0.05, "C9": 0.48, "C10": 0.0, "C11": -0.02, "C12": 0.03, "C13": -0.01, "C14": 1.7, "H1": 0.03, "H2": 0.07, "H3": 0.02, "H4": 0.01, "H5": 0.08, "H6": 0.02, "H7": 0.03, "H8": 0.1, "H9": 0.01, "H10": 0.06, "H11": 0.03, "H12": 0.02, "H13": 0.1, "H14": 0.04, "H15": 0.66, "O1": -1.15, "O2": -1.25, "O3": -1.23}, "mean_basin_volumes_Å3": {"C": 9.2, "H": 6.6, "O": 16.4, "S": 26.2, "F": 16.4}}, "structure": {"cell": {"a": 8.215, "b": 9.19, "c": 9.514, "alpha": 91.39, "beta": 91.51, "gamma": 114.31}, "sites": [["C", "2i", 0.0211, 0.1006, 0.1914], ["C", "2i", 0.0105, 0.0652, 0.826], ["C", "2i", 0.0389, 0.6557, 0.1344], ["C", "2i", 0.1282, 0.3453, 0.8416], ["C", "2i", 0.1561, 0.9351, 0.1462], ["C", "2i", 0.1337, 0.814, 0.5805], ["C", "2i", 0.1601, 0.2105, 0.8207], ["C", "2i", 0.1892, 0.7997, 0.1268], ["C", "2i", 0.1988, 0.1856, 0.1712], ["C", "2i", 0.2268, 0.9823, 0.529], ["C", "2i", 0.2283, 0.7091, 0.5378], ["C", "2i", 0.3094, 0.359, 0.1775], ["C", "2i", 0.3715, 0.8102, 0.0983], ["C", "2i", 0.3902, 0.4215, 0.3228], ["H", "2i", -0.0059, 0.76, 0.5415], ["H", "2i", 0.0481, 0.5419, 0.1218], ["H", "2i", 0.1578, 0.0569, 0.5581], ["H", "2i", 0.1594, 0.5872, 0.5731], ["H", "2i", 0.2281, 0.4222, 0.146], ["H", "2i", 0.2319, 0.9795, 0.4143], ["H", "2i", 0.2342, 0.7047, 0.4232], ["H", "2i", 0.2924, 0.2182, 0.8012], ["H", "2i", 0.3641, 0.0392, 0.5726], ["H", "2i", 0.4062, 0.8459, -0.0094], ["H", "2i", 0.3653, 0.7584, 0.582], ["H", "2i", 0.3783, 0.6955, 0.1118], ["H", "2i", 0.4192, 0.3906, 0.1054], ["H", "2i", 0.4733, 0.8997, 0.1682], ["H", "2i", 0.4728, 0.3882, 0.5677], ["O", "2i", 0.2839, 0.0889, 0.1439], ["O", "2i", 0.3798, 0.3323, 0.4193], ["O", "2i", 0.4698, 0.5774, 0.3342], ["S", "2i", 0.1282, 0.8131, 0.7743], ["F", "2i", 0.2684, 0.491, 0.8405]], "relaxed_in": "r²SCAN+rVV10", "starting_structure": "a measured one from the Crystallography Open Database"}, "ground_state": {"method": "r²SCAN+rVV10", "program": "our DFT code", "energy_above_hull_meV_per_atom": 172, "magnetic_order": "none"}, "notes_on_the_results": {"notes": ["The basins leave out 2% of the cell, where the density is under 0.001 electrons per bohr³.", "The remaining notes are on the crystal's structure and ground state.", "Its volume ends 6% smaller than in the measured structure from which it began. The calculation leaves out thermal and zero-point expansion."]}, "run_times": {"this_property": ["Our DFT code, r²SCAN+rVV10 single point with Bader charges (68 atoms, 60 k-points): 54 s on 16 vCPUs (AMD EPYC)."]}}